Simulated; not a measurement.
{"formula": "CsCuPuS3", "space_group": "Cmcm", "property": "electric field gradients and quadrupole couplings", "method": {"name": "r²SCAN+rVV10", "program": "dft", "known_error": "In our tests on 74 crystals, none a known magnet or with a U, 83 quadrupole couplings lay typically 10% from the measured ones, but small ones can be far off, and in four salts with nearly degenerate d orbitals Fe's Mössbauer splittings were mostly 1.6 to 3 times too large."}, "notes": ["The gradients are for atoms at rest. Vzz is the tensor's principal value of largest size. A coupling is the size of eQVzz/h, for the isotope's tabulated quadrupole moment Q (Stone, IAEA, INDC(NDS)-0833, 2021). A site's number counts its element's sites in the structure's order.", "Spin–orbit coupling is left out, which can move the gradients at and beside Pu. In our tests it moved some heavy elements' by next to nothing, and Bi's in Bi₂Se₃ by over half.", "The gradients are those of the magnetic state, whose order, uneven filling of the orbitals or slight distortion can give a site a gradient or an asymmetry that the structure's symmetry forbids. Where it makes a site's atoms differ, the largest is given. An NQR line leaves out the hyperfine field of that order, which would split it.", "The remaining notes are on the crystal's structure and ground state.", "A partly filled 5f shell has several states in r²SCAN, and a calculation can end in one that is up to 0.1 eV per atom above the lowest, with another gap and another ranking of the magnetic orders.", "r²SCAN puts the filled 5f levels of plutonium too high and the empty ones too low, so the real gap may be much wider than r²SCAN's.", "r²SCAN+rVV10 can choose the wrong magnetic order, or give one to a crystal that really has none."], "caution": "The crystal's structure or ground state is in some doubt; see the notes after the results.", "values": {"sites": {"Cs": {"Vzz_1e21_V_per_m2": 7.09, "asymmetry": 0.72, "isotope": "133Cs", "quadrupole_coupling_size_MHz": 0.588, "highest_NQR_line_MHz": 0.119}, "Cu": {"Vzz_1e21_V_per_m2": -0.51, "asymmetry": 0.55, "Vzz_axis": "along c", "isotope": "63Cu", "quadrupole_coupling_size_MHz": 2.69, "highest_NQR_line_MHz": 1.41}, "Pu": {"Vzz_1e21_V_per_m2": null}, "S1": {"Vzz_1e21_V_per_m2": 5.72, "asymmetry": 0.35, "isotope": "33S", "quadrupole_coupling_size_MHz": 9.61, "highest_NQR_line_MHz": 4.9}, "S2": {"Vzz_1e21_V_per_m2": 3.92, "asymmetry": 0.26, "isotope": "33S", "quadrupole_coupling_size_MHz": 6.58, "highest_NQR_line_MHz": 3.33}}}, "structure": {"cell": {"a": 3.996, "b": 15.064, "c": 10.293}, "sites": [["Cs", "4c", 0, 0.26, 0.25], ["Cu", "4c", 0, 0.5359, 0.25], ["Pu", "4a", 0, 0, 0], ["S", "4c", 0, 0.949, 0.25], ["S", "8f", 0, 0.3865, 0.559]], "relaxed_in": "r²SCAN+rVV10", "starting_structure": "a calculated one from the Alexandria database"}, "ground_state": {"method": "r²SCAN+rVV10", "program": "dft", "energy_above_hull_meV_per_atom": 0, "magnetic_order": "ferromagnetic", "kind_of_order_is_decided_in_this_method": false}, "notes_on_the_results": {"notes": ["In 10²¹ V/m², Vzz comes out as −22.7 (asymmetry 0.62) at Pu. That isn't given as a value, since the f shell may be partly filled, and this calculation can't be relied on for which of its orbitals are filled.", "By Löwdin's projections, Cu's d orbitals hold 9.69 electrons, and dxy + dx²−y² − (dxz + dyz)/2 − dz² is +0.07, with z along the axis of Vzz. These counts move charge from anions to cations, so they compare only between sites with like neighbours, and to about 0.03 electron. A positive imbalance makes Vzz more positive, but uneven p orbitals, which aren't counted, often outweigh it.", "The remaining notes are on the crystal's structure and ground state.", "The ground state's moments on plutonium are the spins alone, without the orbital moments that spin–orbit coupling brings. The real moments on plutonium, and their order, may be quite different, or they may vanish.", "The magnetic order is undecided, since the lowest states are too close to rank with confidence."]}, "run_times": {"this_property": ["r²SCAN+rVV10 single point with electric field gradients (12 atoms, 120 k-points, spin-polarised): 22 s on 16 vCPUs (AMD EPYC).", "r²SCAN+rVV10 single point (12 atoms, 120 k-points, spin-polarised): 23 s on 16 vCPUs (AMD EPYC).", "Together these used 12 vCPU-minutes."]}}